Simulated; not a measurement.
{"material": "amorphous Sb₂₅Ge₁₀Se₅₅Te₁₀", "nominal_atomic_percent": {"Ge": 10.0, "Sb": 25.0, "Se": 55.0, "Te": 10.0}, "how_its_cells_were_made": "A learned potential (a NEP) cooled 6 melts of about 100 atoms (starting temperature 1200 K) at 0.7 to 2.1 K/ps, under 0.3 GPa, and another, PET-MAD, annealed them. VASP, in r²SCAN+rVV10 without spin, then relaxed each glass's atoms and volume at 0 K. The melts were cooled under a load, which was chosen to bring six trial glasses near their measured densities. So fast a quench leaves more disorder than a real glass has, and the composition may really crystallise or unmix.", "cell": "Number 3 of 6. One cell's values scatter about the glass's.", "atoms_in_the_cell": {"Ge": 10, "Sb": 24, "Se": 54, "Te": 10}, "structure": {"method": "A learned potential's quench, last relaxed in r²SCAN+rVV10 by our DFT code.", "cubic_cell_side_angstrom": 14.564, "positions_angstrom": {"Ge": [[12.64, 2.73, 12.07], [10.94, 7.98, 6.94], [13.79, 6.89, 1.74], [13.89, 10.06, 0.01], [11.81, 12.36, 13.03], [11.48, 14.12, 10.48], [10.43, 0.54, 2.83], [4.12, 2.63, 13.45], [13.83, 13.42, 5.83], [12.44, 1.05, 0.1]], "Sb": [[1.17, 1.61, 5.88], [7.19, 1.44, 6.95], [12.3, 11.22, 8.22], [3.15, 4.99, 8.22], [1.79, 7.33, 11.22], [8.72, 13.09, 5.51], [12.25, 6.41, 13.11], [1.95, 10.98, 3.68], [7.39, 11.45, 10.25], [14.12, 6.35, 5.67], [1.86, 1.57, 1.72], [6.83, 3.9, 11.72], [10.19, 5.08, 5.47], [1.54, 11.01, 11.47], [4.39, 3.66, 4.9], [7.76, 2.55, 3.12], [3.82, 9.75, 6.5], [6.22, 10.99, 3.48], [5.25, 0.43, 10.18], [2.81, 13.31, 7.85], [5.29, 14.21, 0.59], [7.69, 7.63, 10.65], [5.66, 10.4, 13.94], [8.94, 7.29, 14.5]], "Se": [[0.41, 7.94, 14.47], [8.09, 1.9, 10.43], [9.9, 13.48, 12.16], [12.45, 5.02, 4.22], [6.39, 2.71, 14.11], [11.98, 8.34, 2.24], [13.18, 1.15, 5.79], [6.33, 13.13, 8.55], [0.58, 13.28, 3.86], [14.46, 9.08, 10.93], [6.25, 9.29, 9.29], [11.49, 5.87, 7.86], [0.88, 6.79, 3.39], [5.71, 12.28, 12.12], [3.39, 9.24, 11.99], [14.3, 1.54, 13.29], [5.64, 6.73, 12.0], [12.91, 8.69, 5.87], [13.29, 4.88, 11.3], [3.39, 0.36, 13.53], [12.21, 13.3, 0.57], [12.59, 1.53, 2.41], [4.12, 11.9, 0.9], [12.14, 1.78, 9.94], [13.22, 10.34, 2.31], [6.92, 3.78, 5.76], [11.83, 10.0, 13.32], [4.18, 0.82, 2.66], [7.51, 10.8, 5.76], [10.83, 2.45, 13.58], [4.82, 1.72, 7.92], [10.8, 13.37, 8.39], [9.77, 1.84, 4.71], [4.3, 3.3, 11.18], [8.89, 1.1, 1.14], [6.58, 14.49, 4.85], [8.55, 9.4, 12.78], [2.71, 14.33, 10.22], [4.99, 4.76, 2.61], [12.1, 11.83, 5.66], [1.36, 3.16, 3.76], [9.94, 12.79, 3.19], [13.38, 12.99, 11.35], [10.15, 9.7, 8.35], [1.29, 9.76, 5.85], [12.71, 5.01, 0.71], [3.66, 5.94, 5.87], [0.82, 11.73, 13.97], [4.01, 11.99, 5.05], [0.19, 13.31, 8.02], [9.24, 7.53, 5.37], [3.31, 10.97, 8.79], [9.71, 5.63, 12.63], [2.05, 7.3, 8.63]], "Te": [[8.69, 9.54, 2.53], [6.18, 6.82, 0.08], [8.37, 11.14, 0.3], [9.49, 3.78, 9.24], [7.36, 5.47, 8.73], [4.53, 8.75, 3.33], [2.45, 3.98, 0.29], [6.7, 6.62, 3.12], [0.68, 3.61, 7.8], [9.16, 4.99, 2.5]]}}, "density": {"method": "The volume that VASP's r²SCAN+rVV10 gave after the learned potential's quench.", "known_error": "It was about 4% under the measured density in 32 chalcogenide glasses and films.", "g_per_cm3": 4.94}, "thermal_conductivity": {"method": "Calculated by the harmonic theory of Allen and Feldman, in r²SCAN+rVV10 without spin, by our plane-wave PAW DFT code. That relaxed the cell's atoms again at its volume, to 0.003 eV/Å, and found its force constants by perturbation theory, at 300 eV and Γ. They were interpolated to 4×4×4 wavevectors, with the long-ranged forces of the Born charges. A mode's diffusivity sums its couplings to the others by the heat flux, and we gave that sum's delta function a Gaussian's standard deviation of 0.35 meV, which is four spacings of the lower half of the modes. The modes have Bose–Einstein statistics, and the structure is frozen at every temperature. Anharmonicity, the long free paths of sound waves, any electrons' heat and a film's interfaces are left out.", "known_error": "It usually reads low, and it failed its check on changes. For about 35 chalcogenide glasses and films at room temperature, it gave a median of about 0.75 of the measured value, and 0.6 to 1.15 for eight in ten. Most bulk selenides read about 0.7, as did Ge₂Sb₂Te₅, the best-measured film, while one laboratory's films and two Te-rich glasses mostly read high. It followed the changes among bulk Ge–Ga–Se glasses, but among like tellurides it did worse than assuming none. Other temperatures are unchecked, and many such glasses soften or crystallise below 600 K.", "at_300_k_w_per_m_k": 0.138, "along_x_y_and_z_at_300_k_w_per_m_k": [0.107, 0.158, 0.15], "by_temperature_w_per_m_k": {"100 K": 0.125, "150 K": 0.133, "200 K": 0.136, "250 K": 0.137, "300 K": 0.138, "400 K": 0.139, "500 K": 0.139, "600 K": 0.14}}, "dielectric_response": {"method": "Perturbation theory in r²SCAN+rVV10 by our DFT code, on one shifted k-point, with the ions' part from the harmonic modes at Γ. One soft mode can dominate that part in a cell.", "known_error": "These weren't checked against measurements, and defect levels in a quenched cell's gap can inflate them. In 99 chalcogenide cells the electronic constant was a median 6% above that of a method in VASP, and the static one 9%.", "electronic_dielectric_constant": 9.36, "static_dielectric_constant": 19.5, "mean_born_charges_e": {"Ge": 2.52, "Sb": 2.93, "Se": -1.67, "Te": -0.52}}, "notes_on_the_results": {"remarks": ["1 of the 6 melts showed Bragg peaks at first, and ended amorphous only when cooled again, faster."]}, "run_times": ["r²SCAN+rVV10 relaxation, perturbation theory with a field and Allen–Feldman sums in our DFT code (98 atoms): 1,308 s on 16 vCPUs (AMD EPYC)."]}